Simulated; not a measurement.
{"formula": "Er3GaS6", "space_group": "Cmc2_1", "property": "Raman spectrum", "method": {"name": "harmonic modes at Γ, from force constants, Born charges and Raman tensors by perturbation theory in r²SCAN, with Placzek's formula for a powder's areas at 532 nm and 300 K, off resonance", "program": "Our DFT code, with our own scripts for the modes, their symmetries and their areas", "known_error": "In our tests on 40 insulators, half of 110 measured Raman lines were met within 1.4%, and nine in ten within 7%; the line of largest area was the one that is measured strongest in 8 of 10 crystals (whose spectra we took from memory), and no efficiency was set against a measured one."}, "notes": ["Strongest means of largest area. Widths aren't calculated, and a narrow line may stand taller.", "Only a few kinds of bond are examined in naming a mode's motion, so it may also stretch others.", "Our tests of these vibrations against measurement had no crystal with a partly filled 4f shell in the core.", "Stability away from Γ wasn't calculated.", "The remaining notes are on the crystal's structure and ground state.", "Er is calculated as trivalent, with its 4f electrons held in the core, so their moment and levels are left out. Its PAW file is pslibrary's, regenerated with an added f projector that was set by agreement with VASP.", "The gap in r²SCAN is usually too narrow, but the 4f levels that are left out, above all Pr's and Tb's, can really lie inside a wide gap, and make the real one narrower still."], "caution": "Some of these results are doubtful; see the notes after them.", "structure": {"cell": {"a": 10.581, "b": 13.147, "c": 6.39}, "sites": [["Er", "4a", 0, 0.0975, 0], ["Er", "8b", 0.1849, 0.4006, 0.09], ["Ga", "4a", 0, 0.2987, 0.6259], ["S", "4a", 0, 0.2826, 0.2739], ["S", "4a", 0, 0.4596, 0.7726], ["S", "8b", 0.1659, 0.232, 0.8067], ["S", "8b", 0.1628, 0.0311, 0.2936]], "relaxed_in": "r²SCAN", "starting_structure": "a measured one from the Crystallography Open Database"}, "values": {"lines_allowed_by_symmetry": 57, "strongest_line_cm-1": 255, "strongest_line_percent_of_area": 9, "strongest_line_efficiency_1e-9_per_cm_per_sr": 170, "total_efficiency_1e-9_per_cm_per_sr": 1800, "lines": [{"frequency_cm-1": 69, "symmetry": "B1", "area_percent_of_strongest": 13, "kinetic_energy_and_motion": "Er 91%"}, {"frequency_cm-1": 69, "symmetry": "A2", "area_percent_of_strongest": 12, "kinetic_energy_and_motion": "Er 81%"}, {"frequency_cm-1": 70, "symmetry": "A1", "area_percent_of_strongest": 60, "kinetic_energy_and_motion": "Er 83%, S 16%"}, {"frequency_cm-1": 73, "symmetry": "B2", "area_percent_of_strongest": 4, "kinetic_energy_and_motion": "Er 89%"}, {"frequency_cm-1": 74, "symmetry": "A2", "area_percent_of_strongest": "<1", "kinetic_energy_and_motion": "Er 90%"}, {"frequency_cm-1": 78, "symmetry": "B1", "area_percent_of_strongest": "<1", "kinetic_energy_and_motion": "Er 87%"}, {"frequency_cm-1": 84, "symmetry": "A1", "area_percent_of_strongest": 55, "kinetic_energy_and_motion": "Er 91%"}, {"frequency_cm-1": 87, "symmetry": "A2", "area_percent_of_strongest": 4, "kinetic_energy_and_motion": "Er 72%, Ga 19%"}, {"frequency_cm-1": 90, "symmetry": "B2", "area_percent_of_strongest": 7, "kinetic_energy_and_motion": "Er 92%"}, {"frequency_cm-1": 91, "symmetry": "A1", "area_percent_of_strongest": 58, "kinetic_energy_and_motion": "Er 52%, Ga 34%"}, {"frequency_cm-1": 97, "symmetry": "A2", "area_percent_of_strongest": "<1", "kinetic_energy_and_motion": "Er 89%"}, {"frequency_cm-1": 105, "symmetry": "B2", "area_percent_of_strongest": 1, "kinetic_energy_and_motion": "Er 57%, Ga 25%, S 18%"}, {"frequency_cm-1": 109, "symmetry": "B1", "area_percent_of_strongest": 9, "kinetic_energy_and_motion": "Ga 46%, Er 30%, S 24%"}, {"frequency_cm-1": 111, "symmetry": "B2", "area_percent_of_strongest": 7, "kinetic_energy_and_motion": "Er 68%, S 18%"}, {"frequency_cm-1": 114, "symmetry": "A1", "area_percent_of_strongest": 18, "kinetic_energy_and_motion": "S 38%, Ga 33%, Er 29%; shifts GaS₄ groups"}, {"frequency_cm-1": 115, "symmetry": "A2", "area_percent_of_strongest": 1, "kinetic_energy_and_motion": "Er 36%, Ga 36%, S 28%"}, {"frequency_cm-1": 126, "symmetry": "B2", "area_percent_of_strongest": "<1", "kinetic_energy_and_motion": "Ga 55%, Er 24%, S 20%"}, {"frequency_cm-1": 134, "symmetry": "A1", "area_percent_of_strongest": 8, "kinetic_energy_and_motion": "Er 77%, S 17%"}, {"frequency_cm-1": 144, "symmetry": "B1", "area_percent_of_strongest": 2, "kinetic_energy_and_motion": "Er 85%"}, {"frequency_cm-1": 150, "symmetry": "A1", "area_percent_of_strongest": 9, "kinetic_energy_and_motion": "Er 48%, Ga 32%, S 20%"}, {"frequency_cm-1": 163, "symmetry": "B2", "area_percent_of_strongest": "<1", "kinetic_energy_and_motion": "Er 67%, S 18%, Ga 15%"}, {"frequency_cm-1": 173, "symmetry": "A1", "area_percent_of_strongest": 37, "kinetic_energy_and_motion": "S 86%; stretches Er–S"}, {"frequency_cm-1": 176, "symmetry": "A2", "area_percent_of_strongest": 3, "kinetic_energy_and_motion": "S 93%; stretches Er–S"}, {"frequency_cm-1": 177, "symmetry": "B1", "area_percent_of_strongest": 14, "kinetic_energy_and_motion": "S 94%; stretches Er–S"}, {"frequency_cm-1": 197, "symmetry": "A1", "area_percent_of_strongest": 16, "kinetic_energy_and_motion": "S 82%, Er 17%; stretches Er–S"}, {"frequency_cm-1": 202, "symmetry": "A2", "area_percent_of_strongest": 8, "kinetic_energy_and_motion": "S 93%; turns GaS₄ groups"}, {"frequency_cm-1": 204, "symmetry": "B1", "area_percent_of_strongest": 2, "kinetic_energy_and_motion": "S 92%; turns GaS₄ groups"}, {"frequency_cm-1": 210, "symmetry": "B2", "area_percent_of_strongest": 8, "kinetic_energy_and_motion": "S 78%, Er 18%; stretches Er–S"}, {"frequency_cm-1": 215, "symmetry": "B1", "area_percent_of_strongest": 18, "kinetic_energy_and_motion": "S 93%; stretches Er–S"}, {"frequency_cm-1": 220, "symmetry": "A1", "area_percent_of_strongest": 25, "kinetic_energy_and_motion": "S 87%; stretches Er–S"}, {"frequency_cm-1": 221, "symmetry": "B1", "area_percent_of_strongest": 36, "kinetic_energy_and_motion": "S 87%; stretches Er–S"}, {"frequency_cm-1": 224, "symmetry": "A2", "area_percent_of_strongest": 7, "kinetic_energy_and_motion": "S 88%; stretches Er–S"}, {"frequency_cm-1": 228, "symmetry": "A2", "area_percent_of_strongest": 5, "kinetic_energy_and_motion": "S 98%; turns GaS₄ groups"}, {"frequency_cm-1": 229, "symmetry": "B1", "area_percent_of_strongest": 8, "kinetic_energy_and_motion": "S 97%; turns GaS₄ groups"}, {"frequency_cm-1": 230, "symmetry": "B2", "area_percent_of_strongest": 45, "kinetic_energy_and_motion": "S 97%; stretches Er–S"}, {"frequency_cm-1": 233, "symmetry": "A1", "area_percent_of_strongest": 52, "kinetic_energy_and_motion": "S 87%; stretches Er–S"}, {"frequency_cm-1": 235, "symmetry": "B2", "area_percent_of_strongest": 42, "kinetic_energy_and_motion": "S 87%; bends GaS₄ groups"}, {"frequency_cm-1": 235, "symmetry": "A2", "area_percent_of_strongest": 3, "kinetic_energy_and_motion": "S 94%"}, {"frequency_cm-1": 245, "symmetry": "A1", "area_percent_of_strongest": 42, "kinetic_energy_and_motion": "S 83%; bends GaS₄ groups"}, {"frequency_cm-1": 250, "symmetry": "B2", "area_percent_of_strongest": 8, "kinetic_energy_and_motion": "S 91%; stretches Er–S"}, {"frequency_cm-1": 254, "symmetry": "A2", "area_percent_of_strongest": 5, "kinetic_energy_and_motion": "S 93%; bends GaS₄ groups"}, {"frequency_cm-1": 255, "symmetry": "A1", "area_percent_of_strongest": 100, "kinetic_energy_and_motion": "S 90%; stretches Er–S"}, {"frequency_cm-1": 255, "symmetry": "B1", "area_percent_of_strongest": 42, "kinetic_energy_and_motion": "S 90%; stretches Er–S"}, {"frequency_cm-1": 260, "symmetry": "B2", "area_percent_of_strongest": 10, "kinetic_energy_and_motion": "S 91%; stretches Er–S"}, {"frequency_cm-1": 286, "symmetry": "B2", "area_percent_of_strongest": 9, "kinetic_energy_and_motion": "S 89%; stretches Er–S"}, {"frequency_cm-1": 292, "symmetry": "B1", "area_percent_of_strongest": 5, "kinetic_energy_and_motion": "S 89%; stretches Er–S"}, {"frequency_cm-1": 325, "symmetry": "A1", "area_percent_of_strongest": 7, "kinetic_energy_and_motion": "S 89%; stretches Er–S"}, {"frequency_cm-1": 327, "symmetry": "B2", "area_percent_of_strongest": 9, "kinetic_energy_and_motion": "S 84%, Ga 16%; stretches Ga–S antisymmetrically"}, {"frequency_cm-1": 334, "symmetry": "A1", "area_percent_of_strongest": 61, "kinetic_energy_and_motion": "S 93%; stretches Ga–S"}, {"frequency_cm-1": 334, "symmetry": "B2", "area_percent_of_strongest": 17, "kinetic_energy_and_motion": "S 92%; stretches Ga–S"}, {"frequency_cm-1": 337, "symmetry": "A2", "area_percent_of_strongest": 37, "kinetic_energy_and_motion": "S 95%; stretches Er–S"}, {"frequency_cm-1": 337, "symmetry": "A1", "area_percent_of_strongest": 46, "kinetic_energy_and_motion": "S 84%; stretches Ga–S antisymmetrically"}, {"frequency_cm-1": 346, "symmetry": "B1", "area_percent_of_strongest": 22, "kinetic_energy_and_motion": "S 84%, Ga 15%; stretches Ga–S antisymmetrically"}, {"frequency_cm-1": 350, "symmetry": "A2", "area_percent_of_strongest": 5, "kinetic_energy_and_motion": "S 79%, Ga 20%; stretches Ga–S antisymmetrically"}, {"frequency_cm-1": 351, "symmetry": "B2", "area_percent_of_strongest": 9, "kinetic_energy_and_motion": "S 97%; stretches Er–S"}, {"frequency_cm-1": 373, "symmetry": "A1", "area_percent_of_strongest": 29, "kinetic_energy_and_motion": "S 81%, Ga 19%; stretches Ga–S antisymmetrically"}, {"frequency_cm-1": 378, "symmetry": "B2", "area_percent_of_strongest": 7, "kinetic_energy_and_motion": "S 81%, Ga 18%; stretches Ga–S antisymmetrically"}], "optical_modes_by_where_symmetry_allows_them": {"Raman": "13A2", "Raman and infrared": "16A1 + 12B1 + 16B2"}, "mean_electronic_permittivity": 6.02}, "ground_state": {"method": "r²SCAN", "program": "our DFT code", "energy_above_hull_meV_per_atom": 0, "magnetic_order_without_4f_moments": "none"}, "notes_on_the_results": {"notes": ["A spectrum might not resolve the strongest and the lines at 254.0 and 255.4 cm⁻¹. As one line, they would have an efficiency of 249 × 10⁻⁹ per cm and steradian, but only vibrations that symmetry makes equal count as one line here.", "In the vibration at 255 cm⁻¹, with the largest move of an atom taken as 0.1 Å, the first-order changes of length include −0.02 to +0.03 Å for Ga–S (2.26 to 2.31 Å long, and changing most at 2.31) and −0.10 to +0.07 Å for Er–S (2.64 to 3.00 Å long, and changing most at 2.87).", "For the three strongest lines, the sites with at least 15% of the kinetic energy are: S3 (60%) and S4 (27%) in the A1 line at 255 cm⁻¹; S1 (47%), S4 (24%) and S2 (18%) in the A1 line at 334 cm⁻¹; Er1 (69%) in the A1 line at 70 cm⁻¹. An element's sites are numbered in the structure's order.", "With a least direct gap of only 2.53 eV in r²SCAN, the Raman strengths are rough, and in our test a gap of 1.2 eV gave ZnO the wrong strongest line. They grow fast as a gap narrows, so any error in the gap shows in them, and a laser of 2.33 eV that is near the real gap, or above it, gives other strengths, by resonance.", "Polar modes are given at their transverse frequencies, with only the Raman area that is scattered within about 15 cm⁻¹ of those. Their longitudinal and oblique waves scatter at other frequencies, up to 387 cm⁻¹, and are left out of the lines, the total and the shares."]}, "run_times": {"this_property": ["Our DFT code, r²SCAN DFPT Γ-point phonons, permittivity and Born charges with their ground state (20 atoms, 48 k-points, 288-point k-mesh for the field's response in a reduced basis): 9.4 min on 16 vCPUs (AMD EPYC).", "Our DFT code, r²SCAN DFPT Raman tensors and χ⁽²⁾ with their ground state (20 atoms, 36 k-points, 6×6×6 k-mesh for the field's response in a reduced basis): 19 min on 16 vCPUs (AMD EPYC).", "Together these used 7.5 vCPU-hours."]}}